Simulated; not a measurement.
{"formula": "ScHf3Al8", "space_group": "P3m1", "property": "optical response and colour of a metal", "method": {"name": "r²SCAN", "program": "dft", "known_error": "In our tests on 21 metals, its reflectance near 633 nm missed the measured one by 4 percentage points in the median, but by 19 to 28 in copper, TiN and AuAl₂, and in an earlier test by 38 in VN."}, "notes": ["The spectrum is that of independent particles, without local fields or spin–orbit coupling. The free electrons' damping isn't calculated, but taken as 0.1 eV. The transitions between bands are smeared by 0.1 eV, and their lifetimes, which would smooth peaks and dips, are left out.", "A reflectance is a flat surface's at normal incidence, and the colour is that of its mirror reflection in daylight. They and ε are means over polarisations. The film is free-standing and has that mean ε, and the sunlight is AM1.5G. The sphere is far smaller than the wavelength, and a value for a range is a mean over photon energy.", "The lowest plasmon is taken as the first energy at which ε₁ rises through zero with an ε₂ under 2, or under 5 if that zero is sharp. The strongest peak of energy loss can lie far higher. Over 8 eV ε₁ often grazes zero, so the plasmon can be many eV wide, and another zero could have counted. Its energy hasn't been tested against measurement."], "values": {"unscreened_plasma_energy_of_free_electrons_eV": 2.73, "least_unscreened_plasma_energy_over_polarisations_eV": 2.66, "polarisation_of_plasmon_and_onset": "none, as they are those of the mean ε", "lowest_plasmon_eV": 16.44, "interband_onset_eV": null, "reflectance_percent": {"450 nm": 56, "550 nm": 58, "633 nm": 56, "650 nm": 56}, "permittivity_at_633_nm": {"ε1": 4.3, "ε2": 26}, "interband_ε2": {"0.5 eV": 55, "0.75 eV": 50, "1 eV": 45, "1.25 eV": 41, "1.5 eV": 31, "2 eV": 26, "3 eV": 21, "5 eV": 10}, "colour_CIELAB": {"L*": 80, "a*": -1, "b*": 1, "C*": 2}, "sunlight_absorbed_by_an_opaque_piece_percent": 41, "daylight_through_a_10_nm_film_percent": 16, "width_of_hyperbolic_range_eV": 0.0, "absorption_of_a_small_sphere_in_water_um2_per_um3": {"400 to 700 nm": 11, "700 to 1350 nm": 3.9}, "mean_interband_ε2_from_800_to_2500_nm": 44}, "structure": {"cell": {"a": 5.249, "c": 8.685}, "sites": [["Sc", "1a", 0, 0, 0], ["Hf", "1a", 0, 0, 0.3699], ["Hf", "1b", "1/3", "2/3", 0.4996], ["Hf", "1b", "1/3", "2/3", 0.8661], ["Al", "1c", "2/3", "1/3", 0.4343], ["Al", "1c", "2/3", "1/3", 0.9339], ["Al", "3d", 0.4958, 0.5042, 0.1862], ["Al", "3d", 0.8372, 0.1628, 0.6825]], "relaxed_in": "r²SCAN", "starting_structure": "a calculated one from the Alexandria database"}, "ground_state": {"method": "r²SCAN", "program": "dft", "energy_above_hull_meV_per_atom": 9, "magnetic_order": "none"}, "notes_on_the_results": {"notes": ["The free electrons' plasma energy is 2.73 eV (2.8 across c and 2.7 along c). The mean ε₁ first rises through zero at 0.40 eV, but with an ε₂ of 70 that is too damped to count as a plasmon. The lowest zero that is sharp, or has little loss, is the plasmon at 16.44 eV.", "The mean ε₂ of the transitions between bands is already over 1 at 0.3 eV, the lowest energy that is looked at, so no onset is given. A clear window, in which it stays under 1 just above the plasmon, is looked for only where the plasmon lies under 5 eV.", "At 633 nm, depending on the polarisation, it reflects 55% across c and 57% along c, a contrast of 2 points.", "The absorption of a small sphere of it in water has no strong, clear peak between 0.5 and 5 eV, but rises to 51 μm² per μm³ by 5 eV. The sphere's plasmon needs ε₁ near −3.5 and a small ε₂.", "From 1.19 eV to 1.55 eV, ε₁ is negative for one polarisation and positive for another, and that is the widest of several such stretches. But to count as hyperbolic it has to be larger in size than ε₂ in both, and no such range is 0.05 eV wide. Within that stretch it comes nearest at 1.28 eV, where ε is 5.3 + 39i across c and −2.7 + 42i along c."]}, "run_times": {"this_property": ["r²SCAN single point with independent-particle optics (12 atoms, 375 k-points, 140 bands, k·p interpolation between the k-points): 96 s on 4 vCPUs (AMD EPYC)."]}}